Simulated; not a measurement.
{"material": "amorphous Ga₀.₈Ba₀.₂O₁.₄ on 4H-SiC", "family": "amorphous insulators on GaN and silicon carbide", "design": {"channel": "4H-SiC", "host": "Ga", "guest": "Ba", "share": 0.2, "nitrogen": 0}, "what": "one cell of amorphous Ga₀.₈Ba₀.₂O₁.₄", "formula": "Ba10Ga40O70", "method": "Quenched from the melt with the learned potential PET-MAD, which also gave the vibrations, and relaxed with its cell in r²SCAN (our DFT code). The gap with vibrations is from one snapshot, so its difference from the gap at rest is noisy. A gap is at Γ. It passes over one filled level for every 20 anions, and up to as many empty ones that are spread over fewer than ten atoms. The optical permittivity is from r²SCAN in VASP.", "check_against_measurements": {"summary": "Barriers for holes were compared with 18 photoemission values from three groups, mostly of simple oxides on GaN. A change of insulator within one group's values was 0.63 eV off, against 1.03 eV for predicting no change, but among the metal oxides alone it was hardly better than predicting no change. Barriers for electrons failed the same check (1.6 eV off, no better than no change), and oxynitrides, the interface's own dipole and the other properties are unchecked.", "properties": {"barrier for holes": {"bar": "missed, with an error in a change of 0.63 eV, where 0.5 was allowed and predicting no change gives 1.03", "least_change_taken_as_resolved": "0.65 eV"}}, "failed": {"barrier for electrons": "an error in a change of 1.63 eV, against a bar of 0.50 and 1.60 for predicting no change"}}, "known_limit": "Against 12 measured cases on GaN and SiC, ten of this method's conduction edges were within about 0.8 eV, as often high as low. MgO's was about 3 eV too low, and that of an oxide of Al and Ti 1.5 eV too high. So a change in the barrier for electrons between insulators was no better than predicting none.", "caveats": ["By our own rule, a cell is partly crystallised if its cations' strongest Bragg peak is over half a perfect crystal's. Glassy ones have 0.15 to 0.4 of it, and some lie between.", "The hybrid's gaps of these glasses can miss those of real films by about 2 eV either way. Silica's is 9.9 eV against a measured 8.9 (Afanas'ev and Stesmans, 2000), and MgO's barriers on GaN are 2.3 eV for holes and 0.1 for electrons, against a measured 1.2 and 2.8 (Supardan and colleagues, 2019)."], "quench_ps": 14.4, "partly_crystallised": false, "density_g_cm3": 4.958, "optical_permittivity_zz": 3.267, "gap_ev": {"r2scan": 2.986, "hse06": 4.1, "dielectric_dependent_pbe0": 5.382, "dielectric_dependent_pbe0_with_vibrations": 5.254}, "cations": {"Ba": {"anions_around": 6.7, "median_bond_angstrom": 2.77}, "Ga": {"anions_around": 4.15, "median_bond_angstrom": 1.858}}, "largest_force_left_ev_angstrom": 0.058, "structure_from_learned_potential": {"lattice_angstrom": [[12.078, 0.0, 0.0], [0.0, 12.078, 0.0], [0.0, 0.0, 12.078]], "sites_fractional": [["O", 0.4435, 0.6444, 0.9561], ["O", 0.1905, 0.1904, 0.5489], ["Ga", 0.7459, 0.5471, 0.2996], ["O", 0.3179, 0.6158, 0.643], ["O", 0.4311, 0.3849, 0.8906], ["Ga", 0.6711, 0.1023, 0.7954], ["Ba", 0.2364, 0.9714, 0.3646], ["O", 0.898, 0.4969, 0.2743], ["O", 0.4463, 0.1337, 0.9439], ["Ga", 0.9191, 0.024, 0.4296], ["O", 0.5917, 0.6148, 0.2695], ["O", 0.602, 0.2744, 0.0375], ["Ga", 0.7246, 0.1756, 0.0476], ["O", 0.6948, 0.522, 0.4435], ["Ba", 0.4378, 0.1534, 0.1595], ["O", 0.1552, 0.9871, 0.9499], ["Ba", 0.5958, 0.0224, 0.5268], ["O", 0.3092, 0.9826, 0.7747], ["O", 0.2697, 0.2223, 0.8261], ["Ga", 0.4673, 0.2995, 0.3913], ["Ba", 0.2751, 0.3947, 0.6673], ["Ga", 0.2757, 0.3339, 0.9297], ["Ga", 0.5256, 0.5161, 0.9039], ["Ga", 0.5194, 0.2601, 0.9018], ["Ga", 0.1001, 0.0858, 0.6095], ["O", 0.2105, 0.3964, 0.3097], ["O", 0.1089, 0.5342, 0.1511], ["O", 0.8429, 0.7448, 0.8857], ["Ga", 0.9857, 0.0279, 0.2017], ["O", 0.0944, 0.9243, 0.1926], ["Ga", 0.99, 0.3102, 0.8052], ["O", 0.484, 0.7626, 0.1698], ["O", 0.0486, 0.6097, 0.7567], ["Ga", 0.0789, 0.617, 0.4219], ["O", 0.8518, 0.5822, 0.6693], ["Ga", 0.3116, 0.5083, 0.318], ["Ga", 0.0215, 0.8406, 0.5653], ["O", 0.0772, 0.0798, 0.7552], ["O", 0.392, 0.0362, 0.5583], ["O", 0.9388, 0.097, 0.0784], ["Ga", 0.3378, 0.1708, 0.5154], ["Ga", 0.5501, 0.5719, 0.4145], ["Ga", 0.0788, 0.5303, 0.8886], ["Ga", 0.9821, 0.2365, 0.0432], ["O", 0.4764, 0.343, 0.2433], ["Ga", 0.4653, 0.6205, 0.1113], ["O", 0.7142, 0.4187, 0.2146], ["O", 0.0586, 0.2359, 0.9176], ["O", 0.6339, 0.8908, 0.3087], ["O", 0.6062, 0.2389, 0.7818], ["Ga", 0.7448, 0.2289, 0.4019], ["O", 0.0201, 0.3217, 0.1639], ["Ga", 0.4002, 0.8574, 0.093], ["Ga", 0.201, 0.089, 0.8425], ["Ga", 0.8241, 0.7043, 0.0328], ["O", 0.9377, 0.7395, 0.1283], ["O", 0.5407, 0.5772, 0.7554], ["O", 0.8588, 0.2484, 0.7676], ["O", 0.957, 0.1105, 0.5536], ["O", 0.1031, 0.7145, 0.5413], ["Ga", 0.639, 0.7617, 0.2243], ["Ba", 0.7591, 0.7194, 0.5239], ["O", 0.1242, 0.9489, 0.5531], ["Ga", 0.1914, 0.9287, 0.0817], ["O", 0.7428, 0.0851, 0.9292], ["O", 0.6761, 0.1056, 0.172], ["O", 0.2588, 0.7835, 0.0755], ["O", 0.7731, 0.0661, 0.4023], ["O", 0.257, 0.3133, 0.0768], ["O", 0.8642, 0.9354, 0.2342], ["Ga", 0.2593, 0.6969, 0.5302], ["O", 0.2038, 0.4512, 0.8667], ["O", 0.6846, 0.471, 0.8868], ["O", 0.2335, 0.6155, 0.4006], ["Ga", 0.2072, 0.6392, 0.0956], ["Ba", 0.2774, 0.7477, 0.8487], ["O", 0.5653, 0.9926, 0.7757], ["O", 0.544, 0.6757, 0.5256], ["Ba", 0.9313, 0.9856, 0.8773], ["O", 0.4394, 0.8883, 0.9524], ["O", 0.926, 0.8197, 0.6807], ["O", 0.0458, 0.3743, 0.6792], ["O", 0.8545, 0.2531, 0.3042], ["Ga", 0.5832, 0.3851, 0.1487], ["Ga", 0.7268, 0.0003, 0.264], ["Ba", 0.0363, 0.2995, 0.4201], ["O", 0.4309, 0.4795, 0.4082], ["Ga", 0.8601, 0.3621, 0.2032], ["Ba", 0.6084, 0.7863, 0.8697], ["Ga", 0.4647, 0.6628, 0.6546], ["Ga", 0.3577, 0.9139, 0.639], ["O", 0.4185, 0.2963, 0.542], ["O", 0.5475, 0.5032, 0.0646], ["O", 0.7551, 0.061, 0.6739], ["Ga", 0.1617, 0.3854, 0.1671], ["Ga", 0.8109, 0.4457, 0.9614], ["O", 0.8322, 0.3042, 0.0482], ["O", 0.0189, 0.6878, 0.3068], ["Ga", 0.9093, 0.794, 0.2779], ["O", 0.7991, 0.2809, 0.535], ["O", 0.9495, 0.4413, 0.8878], ["O", 0.447, 0.807, 0.708], ["O", 0.9244, 0.8684, 0.4422], ["O", 0.5974, 0.2171, 0.4126], ["Ba", 0.6834, 0.4142, 0.6715], ["Ga", 0.9153, 0.6917, 0.7632], ["O", 0.3286, 0.5759, 0.1744], ["O", 0.3654, 0.1706, 0.3648], ["O", 0.0259, 0.0816, 0.3383], ["Ga", 0.8441, 0.1779, 0.6359], ["O", 0.8561, 0.5544, 0.0597], ["O", 0.3182, 0.8315, 0.5152], ["Ga", 0.9887, 0.5113, 0.6446], ["Ga", 0.4401, 0.0103, 0.859], ["Ga", 0.9702, 0.5939, 0.178], ["O", 0.6914, 0.7587, 0.0778], ["O", 0.1273, 0.6494, 0.9664], ["O", 0.3232, 0.9729, 0.1549], ["O", 0.0219, 0.5031, 0.4973], ["O", 0.7811, 0.7064, 0.3033]]}, "structure_after_r2scan": {"lattice_angstrom": [[12.052, 0.12, -0.026], [0.12, 12.005, 0.139], [-0.026, 0.139, 12.229]], "sites_fractional": [["O", 0.4334, 0.6384, 0.9478], ["O", 0.1887, 0.2016, 0.5505], ["Ga", 0.7464, 0.5398, 0.3014], ["O", 0.3161, 0.6106, 0.6422], ["O", 0.4363, 0.3801, 0.8971], ["Ga", 0.6797, 0.0964, 0.8138], ["Ba", 0.2348, 0.9667, 0.3632], ["O", 0.9001, 0.4883, 0.2732], ["O", 0.4544, 0.1296, 0.9512], ["Ga", 0.9123, 0.027, 0.443], ["O", 0.5942, 0.6104, 0.2749], ["O", 0.6104, 0.27, 0.0432], ["Ga", 0.7372, 0.1695, 0.0619], ["O", 0.6996, 0.5178, 0.4455], ["Ba", 0.4529, 0.1422, 0.1685], ["O", 0.1599, 0.9874, 0.9447], ["Ba", 0.5815, 0.1148, 0.5787], ["O", 0.3151, 0.9911, 0.7666], ["O", 0.2742, 0.2224, 0.8295], ["Ga", 0.4563, 0.3057, 0.3769], ["Ba", 0.2765, 0.3878, 0.669], ["Ga", 0.2834, 0.3312, 0.9326], ["Ga", 0.526, 0.5122, 0.9026], ["Ga", 0.5289, 0.2555, 0.9093], ["Ga", 0.0987, 0.0948, 0.6084], ["O", 0.2106, 0.401, 0.3062], ["O", 0.1066, 0.528, 0.1384], ["O", 0.8337, 0.7355, 0.8774], ["Ga", 0.9803, 0.0282, 0.213], ["O", 0.0909, 0.927, 0.1888], ["Ga", 0.991, 0.3146, 0.805], ["O", 0.4836, 0.7546, 0.1579], ["O", 0.0529, 0.6083, 0.7551], ["Ga", 0.0795, 0.6241, 0.418], ["O", 0.8607, 0.6057, 0.6548], ["Ga", 0.3107, 0.5124, 0.3123], ["Ga", 0.0314, 0.8491, 0.58], ["O", 0.077, 0.0947, 0.7525], ["O", 0.3901, 0.0356, 0.5443], ["O", 0.9288, 0.1014, 0.0921], ["Ga", 0.3291, 0.1717, 0.5028], ["Ga", 0.552, 0.5635, 0.4166], ["Ga", 0.0824, 0.5287, 0.8861], ["Ga", 0.9851, 0.2353, 0.0476], ["O", 0.4623, 0.3482, 0.227], ["Ga", 0.4564, 0.6161, 0.0987], ["O", 0.7113, 0.4101, 0.2219], ["O", 0.0472, 0.2261, 0.9171], ["O", 0.6324, 0.8741, 0.3042], ["O", 0.6065, 0.2314, 0.7833], ["Ga", 0.7347, 0.2225, 0.3966], ["O", 0.0246, 0.3135, 0.1692], ["Ga", 0.3947, 0.8544, 0.0882], ["Ga", 0.2026, 0.0913, 0.8375], ["Ga", 0.821, 0.698, 0.0228], ["O", 0.9401, 0.7322, 0.1115], ["O", 0.541, 0.574, 0.7571], ["O", 0.8552, 0.2771, 0.755], ["O", 0.9545, 0.1274, 0.5532], ["O", 0.104, 0.7206, 0.5344], ["Ga", 0.6362, 0.7522, 0.2147], ["Ba", 0.7427, 0.7428, 0.4992], ["O", 0.135, 0.9571, 0.561], ["Ga", 0.1891, 0.9335, 0.0806], ["O", 0.7528, 0.0845, 0.943], ["O", 0.6823, 0.0982, 0.1816], ["O", 0.2524, 0.7848, 0.0716], ["O", 0.7624, 0.0593, 0.411], ["O", 0.2537, 0.3044, 0.0751], ["O", 0.8654, 0.9289, 0.2491], ["Ga", 0.2603, 0.6944, 0.5282], ["O", 0.2067, 0.4464, 0.8664], ["O", 0.686, 0.4658, 0.8868], ["O", 0.2357, 0.6189, 0.3972], ["Ga", 0.2009, 0.64, 0.0886], ["Ba", 0.2668, 0.7594, 0.8425], ["O", 0.5708, 0.9924, 0.7866], ["O", 0.5396, 0.6619, 0.5279], ["Ba", 0.9391, 0.9862, 0.877], ["O", 0.4311, 0.8852, 0.9481], ["O", 0.9745, 0.8343, 0.7173], ["O", 0.0501, 0.3814, 0.6821], ["O", 0.8559, 0.2506, 0.3166], ["Ga", 0.5825, 0.3841, 0.1476], ["Ga", 0.7223, 0.9897, 0.2786], ["Ba", 0.0419, 0.3052, 0.4137], ["O", 0.4314, 0.473, 0.4009], ["Ga", 0.8591, 0.3544, 0.2072], ["Ba", 0.602, 0.7811, 0.8673], ["Ga", 0.4614, 0.6586, 0.6559], ["Ga", 0.3603, 0.9152, 0.6306], ["O", 0.4248, 0.2842, 0.5351], ["O", 0.5551, 0.5072, 0.0619], ["O", 0.7767, 0.0581, 0.7041], ["Ga", 0.165, 0.3808, 0.1657], ["Ga", 0.8122, 0.4418, 0.9627], ["O", 0.8353, 0.3048, 0.0553], ["O", 0.0207, 0.6849, 0.2953], ["Ga", 0.9079, 0.7832, 0.251], ["O", 0.7518, 0.2573, 0.5436], ["O", 0.9523, 0.4422, 0.8922], ["O", 0.444, 0.8042, 0.7061], ["O", 0.9166, 0.8782, 0.4819], ["O", 0.5871, 0.2199, 0.3799], ["Ba", 0.699, 0.432, 0.6731], ["Ga", 0.9225, 0.6989, 0.7616], ["O", 0.3237, 0.5768, 0.1688], ["O", 0.3484, 0.1818, 0.3546], ["O", 0.0224, 0.0731, 0.3487], ["Ga", 0.8421, 0.1813, 0.6435], ["O", 0.8504, 0.5485, 0.0618], ["O", 0.3193, 0.8287, 0.5135], ["Ga", 0.9958, 0.5213, 0.6399], ["Ga", 0.4397, 0.0125, 0.8609], ["Ga", 0.9676, 0.5828, 0.1716], ["O", 0.692, 0.7576, 0.072], ["O", 0.1263, 0.6506, 0.9589], ["O", 0.3222, 0.9715, 0.1527], ["O", 0.03, 0.5065, 0.4953], ["O", 0.7856, 0.6978, 0.2907]]}, "run_times": ["r²SCAN and HSE06 on the channel's crystal in our DFT code (8 atoms): 8 s on 16 vCPUs (Intel Xeon).", "melt, quench and vibrations of the glass with PET-MAD, 6 runs (120 atoms): 3,152 to 3,788 s each on 4 vCPUs (AMD EPYC).", "r²SCAN relaxation of the glass in our DFT code, 6 runs (120 atoms): 149 to 359 s each on 16 vCPUs (AMD EPYC, Intel Xeon).", "levels of the glass in our DFT code, once with HSE06 and twice with dielectric-dependent PBE0, 6 runs (120 atoms): 638 to 906 s each on 16 vCPUs (AMD EPYC, Intel Xeon).", "melt and quench of the insulator on the channel with PET-MAD, 10 runs (288 atoms): 1,156 to 4,419 s each on 16 vCPUs (AMD EPYC).", "r²SCAN relaxation of the stack in our DFT code, 10 runs (384 atoms): 206 to 822 s each on 16 vCPUs (Intel Xeon)."]}